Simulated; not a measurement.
{"formula": "UNbB4", "space_group": "P6/mmm", "property": "optical response and colour of a metal", "method": {"name": "r²SCAN", "program": "dft", "known_error": "In our tests on 21 metals, its reflectance near 633 nm missed the measured one by 4 percentage points in the median, but by 19 to 28 in copper, TiN and AuAl₂, and in an earlier test by 38 in VN."}, "notes": ["The spectrum is that of independent particles, without local fields or spin–orbit coupling. The free electrons' damping isn't calculated, but taken as 0.1 eV. The transitions between bands are smeared by 0.1 eV, and their lifetimes, which would smooth peaks and dips, are left out.", "A reflectance is a flat surface's at normal incidence, and the colour is that of its mirror reflection in daylight. They and ε are means over polarisations. The film is free-standing and has that mean ε, and the sunlight is AM1.5G. The sphere is far smaller than the wavelength, and a value for a range is a mean over photon energy.", "These are the figures of the magnetic order that is given, and can change much with that order. The plasma energy and colour can be far off if the moments are false. Correlation, which makes the electrons of a narrow f band heavier, is left out, so the real plasma energies are probably lower. r²SCAN misplaces the f levels of uranium, so the transitions from or to them are unreliable.", "The lowest plasmon is taken as the first energy at which ε₁ rises through zero with an ε₂ under 2, or under 5 if that zero is sharp. The strongest peak of energy loss can lie far higher. Over 8 eV ε₁ often grazes zero, so the plasmon can be many eV wide, and another zero could have counted. Its energy hasn't been tested against measurement.", "The remaining notes are on the crystal's structure and ground state.", "A partly filled 5f shell has several states in r²SCAN, and a calculation can end in one that is up to 0.1 eV per atom above the lowest, with another gap and another ranking of the magnetic orders. In our tests, r²SCAN's volumes for metals with moments on uranium ran from 4% too small to 7% too large.", "DFT can miss strong correlation in the 5f bands of uranium, so the real states at the Fermi level may be quite different.", "r²SCAN can give a metal moments that are too large, or that the real one lacks, and can choose the wrong order."], "caution": "The crystal's structure or ground state is in some doubt; see the notes after the results.", "values": {"unscreened_plasma_energy_of_free_electrons_eV": 3.48, "least_unscreened_plasma_energy_over_polarisations_eV": 2.46, "polarisation_of_plasmon_and_onset": "across c", "lowest_plasmon_eV": 21.05, "interband_onset_eV": null, "reflectance_percent": {"450 nm": 53, "550 nm": 56, "633 nm": 58, "650 nm": 59}, "permittivity_at_633_nm": {"ε1": -0.4, "ε2": 28}, "interband_ε2": {"0.5 eV": 89, "0.75 eV": 61, "1 eV": 50, "1.25 eV": 37, "1.5 eV": 32, "2 eV": 27, "3 eV": 18, "5 eV": 11}, "plasmonic_quality_−ε1/ε2_at_633_nm": 0.01, "colour_CIELAB": {"L*": 80, "a*": 0, "b*": 3, "C*": 3}, "sunlight_absorbed_by_an_opaque_piece_percent": 40, "daylight_through_a_10_nm_film_percent": 18, "width_of_hyperbolic_range_eV": 0.0, "absorption_of_a_small_sphere_in_water_um2_per_um3": {"400 to 700 nm": 11, "700 to 1350 nm": 4.0}, "mean_interband_ε2_from_800_to_2500_nm": 51}, "structure": {"cell": {"a": 3.088, "c": 7.389}, "sites": [["U", "1a", 0, 0, 0], ["Nb", "1b", 0, 0, 0.5], ["B", "4h", "1/3", "2/3", 0.2727]], "relaxed_in": "r²SCAN", "starting_structure": "a calculated one, made by putting other elements into a structure from the Materials Project or the Crystallography Open Database and relaxing it with the learned potential PET-OMat"}, "ground_state": {"method": "r²SCAN", "program": "dft", "energy_above_hull_meV_per_atom": 0, "magnetic_order": "antiferromagnetic", "kind_of_order_is_decided_in_this_method": false}, "notes_on_the_results": {"notes": ["The free electrons' plasma energy is 3.48 eV (3.9 across c and 2.5 along c). The plasmon is given for light polarised across c, where the crystal conducts best. That polarisation's ε₁ first rises through zero at 0.90 eV, but with an ε₂ of 58 that is too damped to count as a plasmon. The lowest zero that is sharp, or has little loss, is the plasmon at 21.05 eV.", "For light polarised across c, the ε₂ of the transitions between bands is already over 1 at 0.3 eV, the lowest energy that is looked at, so no onset is given. A clear window, in which it stays under 1 just above the plasmon, is looked for only where the plasmon lies under 5 eV.", "At 633 nm, by axis, ε is −3.0 + 32i across c and 4.8 + 20i along c. Depending on the polarisation, it reflects 62% across c and 50% along c, a contrast of 12 points.", "The absorption of a small sphere of it in water has no strong, clear peak between 0.5 and 5 eV, but rises to 43 μm² per μm³ by 5 eV. The sphere's plasmon needs ε₁ near −3.5 and a small ε₂.", "From 1.73 eV to 4.63 eV, ε₁ is negative for one polarisation and positive for another, and that is the widest of several such stretches. But to count as hyperbolic it has to be larger in size than ε₂ in both, and no such range is 0.05 eV wide. Within that stretch it comes nearest at 3.64 eV, where ε is −3.6 + 15i across c and 6.3 + 14i along c.", "The remaining notes are on the crystal's structure and ground state.", "The ground state's moments on uranium are the spins alone, without the orbital moments that spin–orbit coupling brings. The real moments on uranium, and their order, may be quite different, and in many such metals they vanish.", "The magnetic order is undecided, since the lowest states are too close to rank with confidence."]}, "run_times": {"this_property": ["r²SCAN single point with independent-particle optics (12 atoms, 1,024 k-points, 76 empty bands, k·p interpolation between the k-points, spin-polarised): 7.6 min on 16 vCPUs (Intel Xeon)."]}}